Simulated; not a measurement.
{"formula": "LaCuMnSe3", "space_group": "P2_1/m", "property": "infrared spectrum", "method": {"name": "r²SCAN, from the harmonic vibrations at Γ and the Born charges, with those charges from Berry phases, and with the electronic permittivity in HSE06", "program": "dft", "known_error": "In our tests of r²SCAN on 200 measured infrared and Raman lines of 41 crystals, half of the frequencies were within 1.6% and nine in ten within 7%, soft ones worst, but no intensity was compared with a measurement; none of those tests was on a magnet."}, "notes": ["In our tests HSE06's electronic permittivity was 5% below the measured one in MnO, and 7 to 25% below PBEsol+U's in four oxides.", "By symmetry, the optical modes are 12Ag + 6Bg, seen in Raman spectra alone; and 5Au + 10Bu, seen in infrared spectra alone.", "Only a few kinds of bond are examined in naming a mode's motion, so it may also stretch others.", "The magnetic order has less symmetry than the atoms, and the modes are averaged over its domains, so any splitting that it causes is left out.", "The lines are at their harmonic, transverse frequencies. Stability away from Γ wasn't calculated. Intensities are areas, averaged over directions and for a mole of the formula as it's written. A relative one has the largest as 100, and is null where symmetry forbids the line. Brackets give the direction of the field that is absorbed. Only the main shares of the kinetic energy are given.", "The remaining notes are on the crystal's structure and ground state.", "r²SCAN can choose the wrong magnetic order, or give one to a crystal that really has none."], "caution": "Some of these results are doubtful; see the notes after them.", "values": {"infrared_active_lines": 15, "strongest_line_cm-1": 138, "its_intensity_km_per_mol": 435, "total_intensity_km_per_mol": 1620, "highest_polar_longitudinal_frequency_cm-1": 213, "lines": [{"frequency_cm-1": 51, "symmetry": "Bu (⊥ b)", "relative_intensity": 3, "raman_active": false, "kinetic_energy": "Se 44%, Cu 37%, La 15%"}, {"frequency_cm-1": 54, "symmetry": "Ag", "relative_intensity": null, "raman_active": true, "kinetic_energy": "La 49%, Se 27%, Mn 24%"}, {"frequency_cm-1": 58, "symmetry": "Bg", "relative_intensity": null, "raman_active": true, "kinetic_energy": "La 47%, Se 31%, Mn 20%"}, {"frequency_cm-1": 62, "symmetry": "Au (∥ b)", "relative_intensity": 0, "raman_active": false, "kinetic_energy": "Cu 50%, Se 33%, Mn 15%"}, {"frequency_cm-1": 71, "symmetry": "Ag", "relative_intensity": null, "raman_active": true, "kinetic_energy": "La 45%, Se 31%, Mn 17%"}, {"frequency_cm-1": 84, "symmetry": "Bg", "relative_intensity": null, "raman_active": true, "kinetic_energy": "Mn 43%, Se 34%"}, {"frequency_cm-1": 86, "symmetry": "Bu (⊥ b)", "relative_intensity": 0, "raman_active": false, "kinetic_energy": "Se 47%, Mn 24%, Cu 19%"}, {"frequency_cm-1": 93, "symmetry": "Au (∥ b)", "relative_intensity": 0, "raman_active": false, "kinetic_energy": "Mn 50%, La 39%"}, {"frequency_cm-1": 96, "symmetry": "Ag", "relative_intensity": null, "raman_active": true, "kinetic_energy": "Se 69%, Mn 16%"}, {"frequency_cm-1": 102, "symmetry": "Bg", "relative_intensity": null, "raman_active": true, "kinetic_energy": "Se 28%, La 28%, Cu 23%"}, {"frequency_cm-1": 103, "symmetry": "Bu (⊥ b)", "relative_intensity": 26, "raman_active": false, "kinetic_energy": "La 41%, Se 24%, Cu 20%"}, {"frequency_cm-1": 107, "symmetry": "Ag", "relative_intensity": null, "raman_active": true, "kinetic_energy": "Cu 47%, Se 41%"}, {"frequency_cm-1": 113, "symmetry": "Au (∥ b)", "relative_intensity": 29, "raman_active": false, "kinetic_energy": "Se 86%"}, {"frequency_cm-1": 114, "symmetry": "Bg", "relative_intensity": null, "raman_active": true, "kinetic_energy": "Se 95%"}, {"frequency_cm-1": 118, "symmetry": "Ag", "relative_intensity": null, "raman_active": true, "kinetic_energy": "Cu 84%", "motion": "stretches Cu–Se"}, {"frequency_cm-1": 124, "symmetry": "Au (∥ b)", "relative_intensity": 11, "raman_active": false, "kinetic_energy": "Se 70%, Cu 28%", "motion": "stretches Cu–Se"}, {"frequency_cm-1": 129, "symmetry": "Bu (⊥ b)", "relative_intensity": 89, "raman_active": false, "kinetic_energy": "Se 52%, Mn 27%"}, {"frequency_cm-1": 134, "symmetry": "Ag", "relative_intensity": null, "raman_active": true, "kinetic_energy": "Mn 39%, Se 30%, La 30%"}, {"frequency_cm-1": 137, "symmetry": "Ag", "relative_intensity": null, "raman_active": true, "kinetic_energy": "Se 67%, Mn 20%"}, {"frequency_cm-1": 138, "symmetry": "Au (∥ b)", "relative_intensity": 100, "raman_active": false, "kinetic_energy": "Se 61%, Mn 22%, La 17%"}, {"frequency_cm-1": 138, "symmetry": "Bu (⊥ b)", "relative_intensity": 58, "raman_active": false, "kinetic_energy": "Se 43%, Mn 21%, La 20%"}, {"frequency_cm-1": 148, "symmetry": "Bu (⊥ b)", "relative_intensity": 16, "raman_active": false, "kinetic_energy": "Se 60%, La 20%"}, {"frequency_cm-1": 149, "symmetry": "Bg", "relative_intensity": null, "raman_active": true, "kinetic_energy": "Se 71%"}, {"frequency_cm-1": 156, "symmetry": "Ag", "relative_intensity": null, "raman_active": true, "kinetic_energy": "Se 70%, La 22%"}, {"frequency_cm-1": 157, "symmetry": "Bu (⊥ b)", "relative_intensity": 12, "raman_active": false, "kinetic_energy": "Se 58%, Cu 30%", "motion": "stretches Cu–Se"}, {"frequency_cm-1": 165, "symmetry": "Ag", "relative_intensity": null, "raman_active": true, "kinetic_energy": "Se 41%, Mn 40%"}, {"frequency_cm-1": 165, "symmetry": "Bu (⊥ b)", "relative_intensity": 25, "raman_active": false, "kinetic_energy": "Se 52%, Mn 38%"}, {"frequency_cm-1": 173, "symmetry": "Bg", "relative_intensity": null, "raman_active": true, "kinetic_energy": "Cu 57%, Se 40%", "motion": "stretches Cu–Se"}, {"frequency_cm-1": 176, "symmetry": "Ag", "relative_intensity": null, "raman_active": true, "kinetic_energy": "Se 76%, Mn 22%"}, {"frequency_cm-1": 180, "symmetry": "Bu (⊥ b)", "relative_intensity": 0, "raman_active": false, "kinetic_energy": "Se 55%, Mn 19%, Cu 18%", "motion": "stretches Cu–Se"}, {"frequency_cm-1": 180, "symmetry": "Ag", "relative_intensity": null, "raman_active": true, "kinetic_energy": "Se 84%"}, {"frequency_cm-1": 190, "symmetry": "Bu (⊥ b)", "relative_intensity": 2, "raman_active": false, "kinetic_energy": "Se 69%, Cu 22%", "motion": "stretches Cu–Se"}, {"frequency_cm-1": 190, "symmetry": "Ag", "relative_intensity": null, "raman_active": true, "kinetic_energy": "Se 57%, Cu 34%", "motion": "stretches Cu–Se"}]}, "structure": {"cell": {"a": 7.999, "b": 4.011, "c": 8.756, "beta": 103.53}, "sites": [["La", "2e", 0.1911, 0.25, 0.244], ["Cu", "2e", 0.0772, 0.25, 0.5791], ["Mn", "2e", 0.6646, 0.25, 0.1546], ["Se", "2e", 0.1014, 0.25, 0.8641], ["Se", "2e", 0.5657, 0.25, 0.8433], ["Se", "2e", 0.7589, 0.25, 0.4765]], "relaxed_in": "r²SCAN", "starting_structure": "a calculated one from the Alexandria database"}, "ground_state": {"method": "r²SCAN", "program": "dft", "energy_above_hull_meV_per_atom": 24, "magnetic_order": "antiferromagnetic"}, "notes_on_the_results": {"notes": ["The second strongest line, at 129 cm⁻¹, is 89% as strong as the strongest, so a small error could make them change places.", "The Born charges, as means over directions and each element's atoms, are 4.35 for La, 0.61 for Cu, 2.78 for Mn and −2.58 for Se. A line's dipole needn't follow from the mean Born charges, since their principal values run from 3.33 to 4.97 for La, from 0.32 to 0.85 for Cu and from −3.40 to −1.55 for Se.", "The remaining notes are on the crystal's structure and ground state.", "Without a U, the gap in r²SCAN of a compound with moments on an open d shell can be several times too narrow."]}, "run_times": {"this_property": ["r²SCAN finite-difference Γ-point phonons with their ground state (24 atoms, 40 k-points, spin-polarised): 29 min on 16 vCPUs (Intel Xeon).", "r²SCAN single point with Berry-phase polarisation, 37 runs (24 atoms, 5×5×5 k-mesh, spin-polarised): 46 s to 5.2 min each on 16 vCPUs, summing to 1.7 h.", "HSE06 single point (24 atoms, 3×3×3 k-mesh, spin-polarised): 3.1 min on 16 vCPUs (Intel Xeon).", "HSE06 DFPT permittivity and Born charges with their ground state (24 atoms, 3×3×3 k-mesh, further k-points of its own for the field's response, spin-polarised): 3.5 h on 32 vCPUs (Intel Xeon).", "Together these used 148 vCPU-hours."]}}